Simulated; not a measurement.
{"material": "A free film of brookite (Pbca) TiO2 with (100) faces, 6 layers of cations thick, with its lattice free, bare", "series": ["A free film of brookite (Pbca) TiO2 with (100) faces, 6 layers of cations thick, bare. What changes is the strain."], "method": "Plane-wave PAW DFT in VASP 6.6.1, with static nuclei and a 600 eV cutoff, on a neutral periodic film of Ti12O24 with 14 Å of vacuum and a dipole correction. It was cut from the crystal's r²SCAN+rVV10 structure (indexed on a cell of 9.167, 5.441 and 5.123 Å at 90.0°, 90.0° and 90.0°), with a face of 5.123 × 5.441 Å at 90.0°. Energies are on a 2×2 k-mesh that is shifted off Γ. Levels are on a 2×2 one with Γ, which can miss a band's edge, and so are HSE06's energies, as differences from r²SCAN+rVV10's. One-shot HSE06 is HSE06's energy and levels on r²SCAN+rVV10's orbitals, without self-consistency. There is no vibrational energy, substrate or electrode. It began as the film that was found at that lattice with the help of the learned potential PET-MAD, whose search is in its own record, and r²SCAN+rVV10 then relaxed its atoms and its face's cell, with steps from PET-MAD. Areas are those before that, and its bonds are compared with the crystal's with that strain undone. Every atom was free, with no symmetry. The other functionals' values are single points on that structure and on its crystal's. By our own marks, a film keeps its phase if at most a twentieth of its middle layers' bonds break, as few are new, and as vectors they lie within 0.35 Å of the crystal's on average. A bond that moves by over 1.2 Å counts as broken.", "known_errors": ["r²SCAN+rVV10's bare surface energies, as means over Wulff shapes, against 17 measured on oxides, nearly all by calorimetry on powders: 28% off on average (our mark is 25%), and 7 are too large in size; the changes between them are 79% off (mark 50%), and 37 of 49 go the right way. This missed our marks. The measurements disagree too: monoclinic ZrO2 has 3.45 J/m² by its heat of solution (Radha et al., 2009), and 1.93 by that of adsorbing water (Drazin and Castro, 2015).", "r²SCAN+rVV10's shifts of the outer atoms, against 18 from diffraction on TiO2, Al2O3, MgO and ZnO: 64% off on average (our mark is 40%), and 12 are too large in size; 16 of 18 have the right sign. This missed our marks.", "The crystals' ionisation energies in HSE06, one-shot or self-consistent, against 9 from photoemission on oxides and GaN: 7% off on average (our mark is 10%), and 3 are too large in size; the changes between them are 71% off (mark 50%), and 24 of 27 go the right way. This missed our marks.", "A search with twice the effort, from another seed, found a lower form, by over 0.02 J/m², in 0 of 40 bare films that keep their phase. The largest gain was 0.00 J/m², or 0% of their mean surface energy.", "The records give the forms so found, but a film with no such start may have missed as much.", "In PBEsol, Quantum ESPRESSO's energies for each area differ from VASP's by 1.1% on average, in 82 of our bare films.", "On average over the 83 of our bare TiO2 films that had both, one-shot HSE06 differs from self-consistent HSE06 by 1.2% in the energy for each area, -0.04 eV (-0.4%) in the ionisation energy and +0.40 eV (+10.1%) in the gap.", "All these functionals put the anatase, brookite and α-PbO₂-type crystals under rutile, but calorimetry has the first two 27 and 7 meV per cation over it (Ranade et al., 2002), so comparisons of TiO2's phases are biased against rutile."], "thickness_at_the_crystal's_density_nm": 1.38, "r²SCAN+rVV10_phase": "Of the 36 bonds that its middle has as cut, it has broken 0, and it has made 0 new. As vectors they lie 0.15 Å from the crystal's. The coordination there is 5.8. So it keeps its phase.", "energies": {"about": "The film's energy over that of its crystal, for the area of its two faces, so it's their mean.", "surface_energy_J_per_m2": {"r²SCAN+rVV10": 1.31, "r²SCAN": 1.074, "PBEsol": 0.948, "LDA": 1.199, "one-shot HSE06": 0.909, "HSE06": 0.919, "spread_as_percent_of_the_main_value": 31}, "the_compound's_usual_phase": "rutile (P4₂/mnm)", "the_film's_energy_over_that_phase's_crystal_meV_per_cation": {"r²SCAN+rVV10": 364.0, "r²SCAN": 282.7, "PBEsol": 233.1, "LDA": 316.1, "one-shot HSE06": 221.0, "HSE06": 224.7}, "its_own_crystal's_part_of_that_meV_per_cation": {"r²SCAN+rVV10": -15.8, "r²SCAN": -28.7, "PBEsol": -41.9, "LDA": -31.7, "one-shot HSE06": -42.7, "HSE06": -41.7}}, "r²SCAN+rVV10_stress": {"principal_strains_percent": [2.88, 0.36], "energy_gained_by_freeing_the_lattice_meV_per_cation": 18.1}, "levels_eV": {"the_top's_vacuum_over_the_bottom's": {"r²SCAN+rVV10": 0.0, "r²SCAN": 0.0, "PBEsol": 0.0, "LDA": 0.0, "HSE06": 0.0}, "about_the_edges": "Against the vacuum beside each face. The film's own edges are its last filled and first empty levels, wherever in the film they lie. The crystal's edges are those of the bulk, placed by the mean potential at the middle layers' cations, so they leave out surface states and confinement.", "the_film's_own_edges": {"r²SCAN+rVV10": {"top": {"ionisation_energy": 8.13, "electron_affinity": 5.4}, "bottom": {"ionisation_energy": 8.13, "electron_affinity": 5.39}, "gap": 2.74}, "one-shot HSE06": {"top": {"ionisation_energy": 8.83, "electron_affinity": 4.54}, "bottom": {"ionisation_energy": 8.83, "electron_affinity": 4.54}, "gap": 4.29}, "HSE06": {"top": {"ionisation_energy": 8.9, "electron_affinity": 5.0}, "bottom": {"ionisation_energy": 8.89, "electron_affinity": 5.0}, "gap": 3.89}}, "the_crystal's_edges": {"r²SCAN+rVV10": {"top": {"ionisation_energy": 8.09, "electron_affinity": 5.38}, "bottom": {"ionisation_energy": 8.09, "electron_affinity": 5.38}, "gap": 2.72}, "one-shot HSE06": {"top": {"ionisation_energy": 8.81, "electron_affinity": 4.56}, "bottom": {"ionisation_energy": 8.8, "electron_affinity": 4.56}, "gap": 4.25}, "HSE06": {"top": {"ionisation_energy": 8.87, "electron_affinity": 5.01}, "bottom": {"ionisation_energy": 8.87, "electron_affinity": 5.01}, "gap": 3.86}}}, "r²SCAN+rVV10_structure": {"about": "Coordinations are Hoppe's effective ones, with their weighted bond lengths. An anion's charge is Bader's, with its hydrogens'. A face's anions are those down to 1.2 Å under its outer layer of cations.", "space_group_within_0.05_A": "P2_1/c", "its_cut_leaves_two_like_faces": true, "the_crystal": {"coordination": 5.8, "bond_A": 1.943, "bader_charge_e": 2.35, "anions": ["16 O on 3 cations at 1.96 Å, -1.18 e"]}, "layers_of_cations_from_the_top": {"coordination": [4.3, 5.9, 5.8, 5.8, 5.9, 4.3], "bond_A": [1.854, 1.947, 1.951, 1.951, 1.947, 1.853], "bader_charge_e": [2.25, 2.35, 2.35, 2.35, 2.35, 2.25]}, "spacings_between_them_A": [2.228, 2.187, 2.293, 2.187, 2.228], "their_changes_from_the_crystal's_percent": [-5.8, -1.5, -3.0, -1.5, -5.8], "each_face's_anions_and_any_foreign_ones_inside": {"top": ["2 O on 2 cations at 1.83 Å, -1.07 e", "4 O on 3 cations at 1.95 Å, -1.17 e"], "bottom": ["2 O on 2 cations at 1.83 Å, -1.07 e", "4 O on 3 cations at 1.95 Å, -1.17 e"]}, "cell_A": [[5.27, 0.0, 0.0], [0.0, 5.461, 0.0], [0.0, 0.0, 27.1]], "fractional_positions": {"O": "0.9423 0.8444 0.7420; 0.4423 0.6504 0.7420; 0.1684 0.3442 0.6654; 0.6685 0.1508 0.6654; 0.3100 0.8502 0.6634; 0.8100 0.6448 0.6634; 0.0346 0.1041 0.5897; 0.5345 0.3910 0.5897; 0.5355 0.8943 0.5753; 0.0355 0.6008 0.5753; 0.1791 0.8507 0.5026; 0.6790 0.6445 0.5026; 0.8170 0.1445 0.4974; 0.3169 0.3507 0.4974; 0.9606 0.3944 0.4247; 0.4606 0.1009 0.4247; 0.4616 0.6042 0.4103; 0.9616 0.8911 0.4103; 0.6863 0.1450 0.3366; 0.1863 0.3504 0.3366; 0.8278 0.6509 0.3346; 0.3279 0.8443 0.3346; 0.0538 0.1504 0.2580; 0.5539 0.3445 0.2580", "Ti": "0.6579 0.8495 0.7052; 0.1579 0.6455 0.7052; 0.3584 0.1272 0.6230; 0.8584 0.3679 0.6230; 0.3534 0.6170 0.5423; 0.8533 0.8780 0.5423; 0.1428 0.1170 0.4577; 0.6427 0.3780 0.4577; 0.1378 0.6272 0.3770; 0.6378 0.8679 0.3770; 0.8384 0.3496 0.2948; 0.3383 0.1455 0.2948"}}, "run_times": ["a crystal's r²SCAN+rVV10 relaxation in VASP, with steps from PET-MAD, 2 runs (12 to 24 atoms): 394 to 976 s each on 16 vCPUs (AMD EPYC, Intel Xeon).", "a search of the faces with the learned potential PET-MAD, 2 runs (36 atoms): 219 to 414 s each on 16 vCPUs (AMD EPYC, Intel Xeon).", "a film's r²SCAN+rVV10 relaxation in VASP, with steps from PET-MAD, 2 runs (36 atoms): 1,456 to 1,769 s each on 16 vCPUs (AMD EPYC, Intel Xeon).", "relaxations with the learned potential PET-MAD (36 atoms): 31 s on 8 vCPUs (AMD EPYC).", "a film's single points in VASP, in r²SCAN+rVV10, r²SCAN, PBEsol and the LDA, with Bader's charges by critic2 (36 atoms): 937 s on 16 vCPUs (AMD EPYC).", "a film's one-shot HSE06 single point in VASP, after one in r²SCAN+rVV10 (36 atoms): 576 s on 16 vCPUs (AMD EPYC).", "a film's HSE06 single point in VASP, after one in r²SCAN+rVV10 (36 atoms): 3,081 s on 32 vCPUs (AMD EPYC).", "a crystal's single points in VASP, in r²SCAN+rVV10, r²SCAN, PBEsol and the LDA, with Bader's charges by critic2, 2 runs (6 to 24 atoms): 170 to 459 s each on 8 vCPUs (AMD EPYC).", "a crystal's one-shot HSE06 single point in VASP, after one in r²SCAN+rVV10, 2 runs (24 atoms): 167 to 318 s each on 16 vCPUs (AMD EPYC).", "a crystal's HSE06 single point in VASP, after one in r²SCAN+rVV10, 3 runs (6 to 24 atoms): 2,179 to 6,388 s each on 32 vCPUs (AMD EPYC).", "a crystal's single points in VASP, in r²SCAN+rVV10, r²SCAN, PBEsol and the LDA, with Bader's charges by critic2 (24 atoms): 640 s on 16 vCPUs (AMD EPYC).", "a crystal's r²SCAN+rVV10 relaxation in VASP, with steps from PET-MAD, 2 runs (6 atoms): 218 to 370 s each on 8 vCPUs (AMD EPYC, Intel Xeon).", "a crystal's one-shot HSE06 single point in VASP, after one in r²SCAN+rVV10 (6 atoms): 351 s on 8 vCPUs (AMD EPYC)."]}